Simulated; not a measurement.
{"material": "amorphous Sb₁₇As₆Te₇₇", "family": "chalcogenide glasses", "design": {"Ge": 0, "As": 6, "Sb": 17, "Si": 0, "Ga": 0, "chalcogens": {"Te": 100}}, "nominal_atomic_percent": {"Sb": 17, "As": 6, "Te": 77.0}, "method": "One small cell of this glass, which a learned potential quenched from the melt. r²SCAN-D3 in the DFT code relaxed the atoms without spin, in a cell whose volume the potential had set, and HSE06 was run on the result. A gap lies between a cell's highest filled and lowest empty levels at Γ. The gap without tail states leaves about four orbitals per hundred atoms out of each band. The formation energy is from the elements' crystals, with no correction. The quench is many orders of magnitude faster than any real melt's, and the glass has no hydrogen or pores, so a deposited film may be denser or lighter. This composition may crystallise or unmix when it is really melted. In tests r²SCAN-D3 lowered the potential's resting cells by 20 to 75 meV/atom, so the potential's structures are approximate. No glass with Sb and without Ge was compared with measurements. In such selenides this potential has given Sb four Se at 2.72 Å, where measured Ge–Ga–Sb–Se glasses have three at 2.58 Å, so this network may be its artefact.", "check_against_measurements": "None of these values has been checked against measurements.", "atoms_in_the_cell": {"As": 4, "Sb": 14, "Te": 61}, "shows_crystalline_order": false, "formation_energy_ev_per_atom": 0.064, "r2scan_gap_ev": 0.307, "r2scan_gap_without_tail_states_ev": 0.661, "hse06_gap_ev": 0.425, "hse06_gap_without_tail_states_ev": 0.856, "relaxation": {"converged": true, "steps": 13, "energy_change_ev": -3.203, "largest_force_left_ev_per_angstrom": 0.057}, "structure_from_the_learned_potential": {"cubic_cell_side_angstrom": 13.946, "positions_angstrom": {"As": [[11.217, 13.492, 8.298], [11.554, 6.659, 11.96], [2.067, 7.868, 8.561], [1.331, 12.217, 12.874]], "Sb": [[5.571, 6.851, 10.606], [0.281, 9.098, 5.377], [9.196, 8.03, 11.493], [7.622, 8.997, 8.052], [7.882, 8.577, 1.376], [4.679, 13.886, 11.509], [0.777, 1.039, 3.884], [2.911, 2.134, 8.406], [4.047, 11.867, 3.104], [11.808, 5.913, 7.768], [12.718, 2.623, 1.147], [13.023, 2.786, 11.027], [8.507, 2.381, 7.81], [2.772, 4.146, 11.706]], "Te": [[2.088, 1.303, 11.469], [3.85, 2.128, 3.942], [12.91, 7.536, 9.88], [4.537, 7.089, 7.945], [3.064, 7.363, 11.871], [13.488, 10.918, 11.415], [4.944, 0.012, 8.668], [4.303, 13.919, 1.012], [3.395, 11.344, 11.487], [12.385, 12.35, 6.18], [8.102, 0.57, 3.891], [10.695, 6.944, 3.756], [7.391, 4.349, 2.201], [7.553, 11.759, 2.845], [6.902, 12.751, 0.312], [4.52, 3.767, 0.114], [10.457, 4.314, 11.169], [2.181, 8.108, 3.48], [4.558, 9.176, 4.867], [7.807, 6.401, 13.404], [8.947, 1.42, 10.63], [6.465, 11.01, 6.465], [5.412, 3.775, 9.963], [10.232, 10.011, 8.843], [1.215, 1.153, 1.051], [1.275, 12.124, 3.853], [0.814, 6.511, 6.563], [7.991, 1.741, 1.109], [0.134, 4.537, 13.011], [7.389, 6.133, 6.016], [8.949, 5.471, 8.782], [8.297, 13.576, 6.734], [6.412, 9.751, 10.522], [0.973, 4.358, 9.153], [7.849, 3.472, 4.948], [10.363, 11.958, 11.174], [3.876, 3.729, 6.2], [13.615, 13.367, 9.522], [11.551, 12.563, 1.304], [5.979, 6.849, 3.6], [11.514, 10.049, 2.838], [7.708, 12.742, 10.407], [11.741, 0.935, 13.017], [1.926, 10.211, 7.388], [10.866, 8.261, 6.475], [4.67, 13.562, 5.288], [13.639, 8.674, 13.482], [5.489, 9.718, 0.365], [10.128, 11.212, 4.941], [9.646, 10.004, 13.431], [2.79, 4.484, 2.301], [11.1, 5.935, 1.031], [11.292, 2.065, 7.388], [0.001, 4.243, 3.851], [11.77, 0.623, 3.253], [1.427, 10.41, 0.871], [11.214, 4.318, 4.776], [6.772, 2.701, 12.24], [13.759, 6.782, 1.748], [0.857, 0.637, 7.145], [4.077, 7.273, 0.608]]}}, "structure_relaxed_by_dft": {"cubic_cell_side_angstrom": 13.946, "positions_angstrom": {"As": [[11.239, 13.509, 8.278], [11.54, 6.737, 11.882], [2.205, 7.968, 8.499], [1.045, 12.14, 12.279]], "Sb": [[5.623, 6.882, 10.728], [0.314, 9.208, 5.436], [9.173, 8.077, 11.543], [7.585, 8.812, 8.103], [7.511, 8.806, 1.363], [4.602, 13.912, 11.554], [0.964, 0.97, 3.864], [2.839, 2.285, 8.706], [4.23, 11.772, 3.032], [11.796, 5.795, 7.407], [12.861, 2.611, 1.059], [12.893, 2.957, 11.015], [8.574, 2.202, 7.976], [2.698, 4.291, 11.891]], "Te": [[2.109, 1.358, 11.633], [3.933, 1.777, 4.167], [13.004, 7.232, 9.748], [4.589, 6.969, 7.955], [3.044, 7.365, 11.872], [13.475, 10.453, 10.911], [5.141, 0.475, 8.782], [4.541, 13.931, 1.002], [3.237, 11.419, 11.03], [12.657, 12.102, 6.588], [8.362, 0.487, 4.159], [9.533, 6.136, 3.57], [7.565, 4.117, 2.375], [7.483, 11.446, 2.888], [7.13, 12.75, 0.435], [4.276, 3.675, 0.468], [10.401, 4.422, 11.196], [1.843, 8.57, 3.18], [4.321, 9.174, 4.978], [7.707, 6.423, 13.296], [9.01, 1.505, 10.761], [6.609, 10.625, 6.142], [5.479, 4.061, 10.139], [10.31, 9.657, 8.545], [1.273, 1.0, 1.068], [1.384, 12.087, 3.783], [1.01, 6.624, 6.504], [8.333, 1.719, 1.264], [0.093, 4.602, 13.147], [7.53, 6.012, 5.99], [8.953, 5.332, 8.381], [8.541, 13.341, 6.925], [6.462, 10.04, 10.409], [1.071, 4.716, 9.342], [7.453, 3.005, 5.122], [10.295, 11.675, 11.011], [3.591, 3.61, 6.281], [13.586, 13.722, 9.696], [11.751, 12.75, 1.389], [5.86, 7.322, 3.249], [11.726, 10.317, 2.862], [7.65, 12.741, 10.343], [11.8, 1.018, 12.906], [2.39, 10.292, 7.157], [10.963, 8.164, 6.124], [4.794, 13.36, 5.406], [13.711, 8.651, 13.154], [5.129, 9.761, 0.241], [10.39, 11.345, 5.039], [9.806, 10.185, 13.35], [2.968, 4.892, 3.161], [10.874, 5.923, 0.972], [11.399, 2.088, 7.446], [0.257, 4.591, 3.56], [11.758, 0.603, 3.447], [1.186, 10.678, 0.548], [11.044, 4.145, 4.781], [6.383, 2.925, 12.523], [13.207, 7.016, 2.108], [0.993, 0.59, 7.395], [4.157, 7.104, 0.628]]}}, "run_times": ["a learned potential's quench at 0.5 K/ps in LAMMPS, 4 melts to a run, 4 runs (400 atoms): 4,234 to 5,151 s each on 4 vCPUs (AMD EPYC).", "a learned potential's quench of 6 small cells in LAMMPS (79 atoms): 222 s on 4 vCPUs (AMD EPYC).", "r²SCAN-D3 relaxation, 6 runs (78 to 79 atoms): 141 to 270 s each on 16 vCPUs (AMD EPYC, Intel Xeon).", "r²SCAN-D3 single point, 6 runs (78 to 79 atoms): 9 to 17 s each on 16 vCPUs (AMD EPYC, Intel Xeon).", "HSE06 single point, 6 runs (78 to 79 atoms): 32 to 50 s each on 16 vCPUs (AMD EPYC, Intel Xeon)."]}